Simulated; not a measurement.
{"stack_from_the_bottom_up": "Cu(111) | one sheet of 2H-TaS2 | Cu(111)", "subject": "The electrical resistance and the adhesion of a thin crystalline layer between two conductors, as at the floor of a via in a chip's wiring.", "series": ["Conductors on both sides of one sheet of 2H-TaS2 (what changes is the conductor, and with it the match of the lattices)", "Liners between two crystals of Cu(111) (what changes is the liner, which is one sheet, a film of about 1 nm, or a few such films)"], "method": {"structure": "Plane-wave PAW r²SCAN+rVV10 in our DFT code, at 0 K, with a smooth cutoff centred on 450 eV and no spin–orbit coupling. The slab has 141 atoms and 66 Å², with vacuum beyond it and a dipole correction. Its crystals share one plane lattice, at which each bulk was relaxed along the normal. Each lead's outer planes keep that bulk's spacing, and the upper ones move as one block. The rest was relaxed with 12 k-points in the plane and 0.2 eV of Gaussian smearing, without spin.", "search": "The learned potentials PET-MAD-XS and PET-MAD proposed forms, in 360 relaxations and short anneals. Those varied each crystal's translation and twin, and the number of each lead's atoms at its face (by whole formula units), which come from or go to its bulk. 2 of 2 independent searches ended within 0.01 J/m² of PET-MAD's lowest. r²SCAN+rVV10 relaxed 8 forms, and the lowest that kept both leads' crystals whole is given. The faces, their terminations and orientation, and the repeat were chosen, and not searched. The interfaces were kept sharp, so mixing and reaction weren't tried.", "resistance": "Landauer transmission at zero bias between two semi-infinite perfect crystals, from plane-wave PAW DFT in our DFT code, in r²SCAN, PBEsol and LAK (the meta-GGA of Lebeda, Aschebrock and Kümmel), all on one structure. The junction's potential comes from a slab of 261 atoms, with about 15 Å or more of each crystal, k-points that span 38 Å or more, a Gaussian smearing of 0.1 eV and no search for lower electronic states. Each crystal's potential comes from a bulk run of its own. The plane waves fade out smoothly around 450 eV in r²SCAN, 360 eV in PBEsol and 570 eV in LAK. The conductance per area, G, is averaged over the electrons' energies at 300 K, with the atoms at rest, and is summed over 74 inequivalent k-points in r²SCAN, on a fixed mesh of 12×12. With G₁ and G₂ the perfect crystals' ballistic conductances, the specific resistance is 1/G − (1/G₁ + 1/G₂)/2, a formula that takes the arriving electrons' directions to be randomised. 1 fΩ m² is 10⁻¹⁵ Ω m².", "adhesion": "The work of adhesion parts two materials. A bare lead is left with a perfect, pure face, for which any atoms come from or go to its bulk, and a film stays on its other side. The stack has the same layers from both ends, so only its upper side was parted. Each half keeps the stack's plane lattice, and was shaken and relaxed by r²SCAN+rVV10, with no search for reconstructions. The energies are single points with 28 k-points and 0.15 eV of smearing, extrapolated to none, each with a search for lower electronic states, which tries other magnetic orders in r²SCAN+rVV10 only. rev-vdW-DF2 and vdW-DF-cx use r²SCAN+rVV10's structures, scaled evenly to their own mean volume of the two leads."}, "checks_and_errors": {"resistance": "This method missed its lab check. On sharp joins of 27 pairs of elemental metals, the main method differed from the resistances measured in cold, mostly sputtered multilayers by a factor of 1.8 on average, with 16 too high, and several off by over threefold. A magnet counted by a quarter of the sum of its two spins' resistances. Without the 4 pairs that mix most in those samples the mean factor was 1.6. Where two pairs' measurements differ by over 75%, it ordered them rightly 83% of the time. Through a layer of h-BN it was many orders of magnitude under the one measurement, whose transferred sheet may not have been in clean contact. We found no usable measurement for a conducting liner, a residue or a compound's join. As a second code, SIESTA with TBtrans repeated 88 of our smaller junctions in PBEsol, on the same structures and by the same formula. Of those, 53 had a liner or residue, and 81 were drawn at random. It gave no result on 2 more. It hadn't finished 2 more. Our DFT code's whole resistance differed from SIESTA's by a median 1.9%, and by at most 17%.", "adhesion": "Works of adhesion missed our lab check, on 12 similar pairs, nearly all with Cu. Clean cells at 0 K differed from the measurements, most of which were made hot, by 99% of their size on average (10 too high).", "our_tests_of_these_stacks": "In 12 stacks, longer leads with refined k-points moved the resistance by under 4%, but by 9% through graphene. In eight, denser k-points moved the work by under 1%. Relaxing 4 Å more of each lead moved the work by up to 3%, and the resistance by up to 4% in six joins and by 5, 9 and 21% through three crystalline films. In 11 such stacks drawn at random, a search of twice the effort from another seed found a form over 0.01 J/m² lower once, by 0.08 J/m². The match matters more: Mo(001) | TiN(001) | Mo(001) had about three times the resistance and twice the adhesion with Mo[100] along TiN[110], atom for atom, as with their cube axes aligned, at 8:9 cells.", "limits": "The film has no vacancies or grain boundaries, and its atoms are at rest, so it lacks a real film's own resistivity, and its resistance needn't rise with its thickness. A real liner is often amorphous, off its formula or oxidised. A small repeat has no widely spaced misfit dislocations, and fixes the crystals' orientation and strain."}, "layers_in_r²SCAN+rVV10": {"lower Cu": {"crystal": "fcc", "surface_cells": 12, "principal_strains_in_the_plane_percent": [0.4, 0.4], "strain_along_the_normal_percent": -0.3}, "2H-TaS2": {"crystal": "2H", "surface_cells": 7, "principal_strains_in_the_plane_percent": [-0.4, -0.4], "height_from_its_lowest_atom_to_its_highest_A": 3.23, "mean_and_largest_distance_of_an_atom_from_its_crystal's_site_A": [0.04, 0.07], "least_angle_between_its_closest_rows_and_those_of_the_crystal_below_deg": 11}, "upper Cu": {"crystal": "fcc", "surface_cells": 12, "principal_strains_in_the_plane_percent": [0.4, 0.4], "strain_along_the_normal_percent": -0.3, "least_angle_between_its_closest_rows_and_those_of_the_crystal_below_deg": 11, "orientation": "the lower lead's"}, "atoms_added_to_the_lower_and_the_upper_lead's_perfect_face": [0, 0]}, "resistance": {"by_method": {"r²SCAN": {"specific_resistance_fOhm_m2": 7.7, "conductance_per_fOhm_m2": 0.1164, "perfect_crystal's_ballistic_conductance_per_fOhm_m2": 1.12, "percent_of_channels_reflected": 89.6, "change_in_the_resistance_on_every_other_k_point_percent": 2.2}, "PBEsol": {"specific_resistance_fOhm_m2": 6.05, "conductance_per_fOhm_m2": 0.144, "perfect_crystal's_ballistic_conductance_per_fOhm_m2": 1.12, "percent_of_channels_reflected": 87.2, "change_in_the_resistance_on_every_other_k_point_percent": 1.8}, "LAK": {"specific_resistance_fOhm_m2": 9.06, "conductance_per_fOhm_m2": 0.1005, "perfect_crystal's_ballistic_conductance_per_fOhm_m2": 1.12, "percent_of_channels_reflected": 91.1, "change_in_the_resistance_on_every_other_k_point_percent": 2.9}}, "range_across_methods_as_percent_of_their_mean": 39.6, "what_it_adds_to_a_via_of_10_by_10_nm_in_r²SCAN_ohm": 77.0}, "adhesion": {"2H-TaS2 | upper Cu": {"work_of_adhesion_J_m2": {"r²SCAN+rVV10": 1.54, "rev-vdW-DF2": 1.23, "vdW-DF-cx": 1.44}, "work_functions_of_the_parted_faces_in_r²SCAN+rVV10_eV": {"lower half": 5.82, "upper half": 4.92}}}, "other_low_forms": [{"upper_lead's_orientation": "turned by 180° about the normal from the given form's", "r²SCAN+rVV10_energy_over_the_given_form_J_m2": 0.033, "r²SCAN_specific_resistance_fOhm_m2": 7.87}], "bonds_and_charges_in_r²SCAN+rVV10": {"lower Cu | 2H-TaS2": {"spacing_of_the_two_first_layers_A": 2.21, "their_ranges_of_heights_A": [0.08, 0.1], "pairs_of_the_two_materials": {"Cu-S": {"shortest_A": 2.26, "within_2.84_A": {"per_nm2": 18.1, "mean_A": 2.48}}, "Cu-Ta": {"shortest_A": 3.8}}, "atoms_at_the_interface": {"lower Cu": {"Cu": {"atoms": 12, "mean_bader_charge_e": 0.11}}, "2H-TaS2": {"S": {"atoms": 7, "mean_bader_charge_e": -1.03}}}}, "2H-TaS2 | upper Cu": {"spacing_of_the_two_first_layers_A": 2.2, "their_ranges_of_heights_A": [0.09, 0.09], "pairs_of_the_two_materials": {"S-Cu": {"shortest_A": 2.27, "within_2.84_A": {"per_nm2": 18.1, "mean_A": 2.47}}, "Ta-Cu": {"shortest_A": 3.75}}, "atoms_at_the_interface": {"2H-TaS2": {"S": {"atoms": 7, "mean_bader_charge_e": -1.03}}, "upper Cu": {"Cu": {"atoms": 12, "mean_bader_charge_e": 0.11}}}}, "the leads' deeper relaxed planes": {"lower Cu": {"Cu": {"atoms": 24, "mean_bader_charge_e": 0.01}}, "upper Cu": {"Cu": {"atoms": 24, "mean_bader_charge_e": 0.01}}}, "net_bader_charge_e_per_nm2": {"lower Cu": 2.3, "2H-TaS2": -4.6, "upper Cu": 2.3}}, "structure": {"about": "The relaxed slab. Its first 24 atoms and its next 24 are perfect crystal, which the lower and the upper lead continue.", "cell_A": [[8.7578, 0.0, 0.0], [-4.3789, 7.5844, 0.0], [0.0, 0.0, 37.0]], "atoms_A": [["Cu", -2.919, 5.056, 8.55], ["Cu", 1.46, 0.0, 8.55], ["Cu", 1.46, 2.528, 8.55], ["Cu", 1.46, 5.056, 8.55], ["Cu", 5.839, 0.0, 8.55], ["Cu", 5.839, 2.528, 8.55], ["Cu", -0.73, 3.792, 8.55], ["Cu", -0.73, 6.32, 8.55], ["Cu", 3.649, 1.264, 8.55], ["Cu", 3.649, 3.792, 8.55], ["Cu", 3.649, 6.32, 8.55], ["Cu", -0.73, 1.264, 8.55], ["Cu", -3.649, 6.32, 6.5], ["Cu", 0.73, 1.264, 6.5], ["Cu", 0.73, 3.792, 6.5], ["Cu", 0.73, 6.32, 6.5], ["Cu", 5.109, 1.264, 6.5], ["Cu", 5.109, 3.792, 6.5], ["Cu", -1.46, 5.056, 6.5], ["Cu", 2.919, 0.0, 6.5], ["Cu", 2.919, 2.528, 6.5], ["Cu", 2.919, 5.056, 6.5], ["Cu", 7.298, 0.0, 6.5], ["Cu", -1.46, 2.528, 6.5], ["Cu", 2.069, 1.406, 28.352], ["Cu", 2.069, 3.934, 28.352], ["Cu", 2.069, 6.462, 28.352], ["Cu", 6.448, 1.406, 28.352], ["Cu", 6.448, 3.934, 28.352], ["Cu", -2.31, 6.462, 28.352], ["Cu", 4.258, 0.142, 28.352], ["Cu", 4.258, 2.67, 28.352], ["Cu", 4.258, 5.198, 28.352], ["Cu", 8.637, 0.142, 28.352], ["Cu", -0.121, 2.67, 28.352], ["Cu", -0.121, 5.198, 28.352], ["Cu", 2.799, 0.142, 30.401], ["Cu", 2.799, 2.67, 30.401], ["Cu", 2.799, 5.198, 30.401], ["Cu", 7.178, 0.142, 30.401], ["Cu", 7.178, 2.67, 30.401], ["Cu", -1.58, 5.198, 30.401], ["Cu", 0.609, 6.462, 30.401], ["Cu", 4.988, 1.406, 30.401], ["Cu", 4.988, 3.934, 30.401], ["Cu", 4.988, 6.462, 30.401], ["Cu", 0.609, 1.406, 30.401], ["Cu", 0.609, 3.934, 30.401], ["Cu", -0.698, 1.209, 14.689], ["Cu", -0.76, 3.75, 14.701], ["Cu", -0.77, 6.319, 14.684], ["Cu", 3.698, 1.286, 14.685], ["Cu", 3.678, 3.849, 14.684], ["Cu", 3.657, 6.344, 14.641], ["Cu", -2.872, 7.565, 14.658], ["Cu", 1.51, 2.531, 14.705], ["Cu", 1.429, 5.101, 14.702], ["Cu", 5.824, 0.007, 14.667], ["Cu", 5.846, 2.5, 14.672], ["Cu", 5.823, 5.044, 14.622], ["Cu", -1.442, 2.508, 12.66], ["Cu", -1.443, 5.049, 12.649], ["Cu", 2.94, 0.019, 12.635], ["Cu", 2.941, 2.54, 12.667], ["Cu", 2.913, 5.057, 12.655], ["Cu", 7.292, -0.002, 12.628], ["Cu", 0.748, 1.269, 12.668], ["Cu", 0.736, 3.791, 12.695], ["Cu", 0.72, 6.325, 12.651], ["Cu", 5.121, 1.264, 12.62], ["Cu", 5.125, 3.777, 12.627], ["Cu", -3.64, 6.325, 12.623], ["Cu", -2.177, 3.791, 10.596], ["Cu", -2.18, 6.32, 10.595], ["Cu", 2.19, 1.268, 10.599], ["Cu", 2.19, 3.787, 10.605], ["Cu", 2.193, 6.315, 10.593], ["Cu", 6.576, 1.268, 10.586], ["Cu", 0.009, 2.532, 10.608], ["Cu", 0.013, 5.05, 10.601], ["Cu", 4.386, -0.003, 10.584], ["Cu", 4.378, 2.526, 10.587], ["Cu", 4.38, 5.052, 10.594], ["Cu", 0.005, 0.006, 10.595], ["S", -1.248, 3.516, 16.92], ["S", 1.834, 2.418, 16.936], ["S", 4.989, 1.334, 16.844], ["S", 8.094, 0.278, 16.856], ["S", -1.867, 6.763, 16.837], ["S", 1.25, 5.637, 16.918], ["S", 4.345, 4.538, 16.854], ["Ta", -0.638, 5.316, 18.47], ["Ta", 2.489, 4.21, 18.486], ["Ta", 5.61, 3.125, 18.452], ["Ta", -0.031, 2.058, 18.482], ["Ta", 3.128, 0.97, 18.449], ["Ta", 1.849, 7.479, 18.446], ["Ta", 4.986, 6.381, 18.389], ["S", -1.287, 3.516, 20.06], ["S", 1.864, 2.386, 20.056], ["S", 4.992, 1.326, 20.062], ["S", 8.139, 0.217, 19.98], ["S", -1.933, 6.743, 19.976], ["S", 1.246, 5.679, 20.059], ["S", 4.375, 4.616, 19.99], ["Cu", -0.092, 5.228, 22.195], ["Cu", 4.259, 0.183, 22.265], ["Cu", 4.273, 2.653, 22.288], ["Cu", 4.285, 5.144, 22.207], ["Cu", 8.573, 0.131, 22.205], ["Cu", -0.173, 2.685, 22.197], ["Cu", 2.065, 3.898, 22.202], ["Cu", 2.05, 6.412, 22.219], ["Cu", 6.406, 1.392, 22.279], ["Cu", -2.269, 3.941, 22.224], ["Cu", -2.287, 6.51, 22.202], ["Cu", 2.024, 1.448, 22.222], ["Cu", 0.598, 3.934, 24.237], ["Cu", 0.594, 6.467, 24.263], ["Cu", 4.977, 1.406, 24.315], ["Cu", 5.009, 3.934, 24.262], ["Cu", 4.982, 6.461, 24.213], ["Cu", 0.575, 1.404, 24.233], ["Cu", 2.79, 2.675, 24.271], ["Cu", 2.803, 5.181, 24.237], ["Cu", 7.154, 0.117, 24.257], ["Cu", 7.167, 2.662, 24.269], ["Cu", -1.577, 5.216, 24.233], ["Cu", 2.777, 0.167, 24.249], ["Cu", 1.328, 2.669, 26.3], ["Cu", 1.336, 5.197, 26.299], ["Cu", 5.714, 0.136, 26.322], ["Cu", 5.717, 2.674, 26.323], ["Cu", 5.716, 5.207, 26.298], ["Cu", 1.327, 0.143, 26.294], ["Cu", 3.516, 1.408, 26.321], ["Cu", 3.53, 3.937, 26.308], ["Cu", 3.529, 6.458, 26.298], ["Cu", 7.901, 1.4, 26.306], ["Cu", -0.856, 3.938, 26.299], ["Cu", -0.862, 6.468, 26.303]]}, "run_times": ["r²SCAN+rVV10 relaxation of a bulk crystal, in our DFT code, 2 runs (1 to 6 atoms): 6 to 19 s each on 8 vCPUs (AMD EPYC).", "r²SCAN+rVV10 relaxation of the bulk crystals on their common plane lattice, in our DFT code (6 atoms): 27 s on 16 vCPUs (AMD EPYC).", "search for the stack's forms with the learned potentials PET-MAD-XS and PET-MAD, 2 runs (141 atoms): 764 to 878 s each on 16 vCPUs (AMD EPYC).", "r²SCAN+rVV10 relaxation of the stack, in our DFT code, 7 runs (139 to 141 atoms): 34 to 57 s each on one H200.", "r²SCAN+rVV10 relaxation of the stack, in our DFT code (140 atoms): 42 s on one H100.", "r²SCAN+rVV10 single point of a strained bulk crystal, in our DFT code (1 atoms): 19 s on 16 vCPUs (AMD EPYC).", "r²SCAN+rVV10 single point, in our DFT code, 4 runs (60 to 141 atoms): 28 to 84 s each on one H200.", "r²SCAN+rVV10 relaxation of one of the parted halves, in our DFT code, 2 runs (60 to 81 atoms): 10 to 17 s each on one H200.", "rev-vdW-DF2 relaxation of a bulk crystal, in our DFT code (1 atoms): 7 s on 8 vCPUs (AMD EPYC).", "rev-vdW-DF2 single point, in our DFT code, 3 runs (60 to 141 atoms): 17 to 39 s each on one H200.", "vdW-DF-cx relaxation of a bulk crystal, in our DFT code (1 atoms): 5 s on 8 vCPUs (AMD EPYC).", "vdW-DF-cx single point, in our DFT code, 3 runs (60 to 141 atoms): 17 to 42 s each on one H200.", "r²SCAN transmission in our DFT code, 2 runs (261 atoms): 105 to 107 s each on one H200.", "PBEsol transmission in our DFT code (261 atoms): 88 s on one H200.", "LAK transmission in our DFT code (261 atoms): 133 s on one H200."]}